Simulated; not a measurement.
{"material": "PtSe₂ on PtTeS", "family": "stacked monolayers of transition-metal dichalcogenides", "design": {"first": "PtTeS", "second": "PtSe2"}, "what": "The band offsets of one monolayer on another. The barrier for an electron is the second sheet's conduction edge less the first's, and for a hole the first's valence edge less the second's. Where a sheet's two faces are of different elements, the one named last faces the other sheet. A polar sheet's free structure may be given either way up. No sheet's stability was tested. Structures are Cartesian, in Å.", "method": "Each free sheet is relaxed in r²SCAN+rVV10 within its structure type, after a rough relaxation in PBEsol. Its band edges against the vacuum are HSE06's, with r²SCAN's shift by spin–orbit coupling. A slightly strained common cell, relaxed in r²SCAN+rVV10, adds the dipole that joining makes. It stands for a twisted or incommensurate stack, on which the spacing and binding depend. The sheets' mixing of states and screening of each other are left out, as are excitons, and an alloy is one ordered cell. All is in VASP, without spin polarisation.", "check_against_measurements": {"summary": "Five measured barriers for electrons, all between dichalcogenides of Mo, W or Pt, were missed by 0.07 eV on average, and the difference between two that share a sheet by 0.13 eV, against 0.29 for predicting no change. Three are differences of excitons' energies that neglect their binding, so are probably too small (Baranowski 2017, Catanzaro 2023, Zhao 2024), one is converted from a valence offset (Li 2021, with Goryca 2019's gaps), and the only one from tunnelling spectra was missed by 0.26 eV (Zhang 2025). No polar sheet, no sheet of Zr, Hf or Pd, and no gap or binding energy was checked.", "properties": {"barrier for electrons": {"bar": "missed, with only five measured junctions and four independent changes, where it asks for six of each (their error in a change was 0.13 eV, against 0.29 for predicting none)", "least_change_taken_as_resolved": "0.3 eV"}}, "failed": {"barrier for holes": "an error in a change of 1.12 eV, against a bar of 0.35 and 1.07 for predicting no change, mostly through three doubtful measurements among nine"}}, "first": {"name": "PtTeS", "formula": "PtTeS", "structure_type": "octahedra, like CdI₂", "edges_against_the_facing_vacuum_eV": {"r2SCAN": {"valence": -6.576, "conduction": -5.498}, "HSE06": {"valence": -6.78, "conduction": -5.339}, "HSE06_with_spin_orbit_shift": {"valence": -6.597, "conduction": -5.367}}, "edges_in_this_cell's_zone": ["Γ", "K"], "gap_eV": 1.23, "least_direct_gap_eV": 1.786, "vacuum_rise_from_far_to_facing_side_eV": 1.621, "before_relaxing": {"symbols": ["S", "Pt", "Te"], "cell": [[3.4463, 0.0, 0.0], [-1.72315, 2.984583, 0.0], [0.0, 0.0, 17.243592]], "positions": [[-0.0, 1.989722, 7.0], [0.0, 0.0, 8.359818], [1.72315, 0.994861, 10.243592]]}, "relaxed": {"symbols": ["S", "Pt", "Te"], "cell": [[3.755893, 0.0, 0.0], [-1.877947, 3.252699, 0.0], [0.0, 0.0, 16.6527]], "positions": [[-0.0, 2.168466, 7.0], [-0.0, 0.0, 8.208981], [1.877947, 1.084233, 9.6527]]}}, "second": {"name": "PtSe2", "formula": "PtSe2", "structure_type": "octahedra, like CdI₂", "edges_against_the_facing_vacuum_eV": {"r2SCAN": {"valence": -5.928, "conduction": -4.34}, "HSE06": {"valence": -6.099, "conduction": -4.167}, "HSE06_with_spin_orbit_shift": {"valence": -5.895, "conduction": -4.154}}, "edges_in_this_cell's_zone": ["Γ", "0.49 Å⁻¹ from Γ"], "gap_eV": 1.741, "least_direct_gap_eV": 2.075, "vacuum_rise_from_far_to_facing_side_eV": 0.0, "before_relaxing": {"symbols": ["Se", "Pt", "Se"], "cell": [[3.6608, 0.0, 0.0], [-1.8304, 3.170346, 0.0], [0.0, 0.0, 16.888908]], "positions": [[-0.0, 2.113564, 7.0], [0.0, 0.0, 8.444454], [1.8304, 1.056782, 9.888908]]}, "relaxed": {"symbols": ["Se", "Pt", "Se"], "cell": [[3.688999, 0.0, 0.0], [-1.844499, 3.194767, 0.0], [0.0, 0.0, 16.65252]], "positions": [[-0.0, 2.129845, 7.0], [-0.0, 0.0, 8.32626], [1.844499, 1.064922, 9.65252]]}}, "alignment": "type II, with electrons in PtTeS and holes in PtSe₂, 0.79 eV apart", "barriers_from_first_into_second_eV": {"electron": 0.955, "hole": -0.444}, "stack": {"principal_strains": [[-0.0089, -0.0089], [0.0091, 0.0091]], "spacing_A": 3.219, "rigid_binding_meV_per_A2": 15.91, "rise_of_second_sheet_by_the_dipole_eV": -0.258, "before_relaxing": {"symbols": ["S", "Pt", "Te", "S", "Pt", "Te", "S", "Pt", "Te", "S", "Pt", "Te", "S", "Pt", "Te", "S", "Pt", "Te", "S", "Pt", "Te", "Se", "Pt", "Se", "Se", "Pt", "Se", "Se", "Pt", "Se", "Se", "Pt", "Se", "Se", "Pt", "Se", "Se", "Pt", "Se", "Se", "Pt", "Se"], "cell": [[9.849065, 0.0, 0.0], [-4.924531, 8.529539, 0.0], [0.0, 0.0, 22.64422]], "positions": [[4.221028, 0.812337, 9.6527], [6.331542, 1.218506, 8.443719], [4.924533, 2.84318, 7.0], [3.517524, 4.467854, 9.6527], [5.628038, 4.874023, 8.443719], [4.221028, 6.498697, 7.0], [0.703505, 2.030843, 9.6527], [2.814019, 2.437011, 8.443719], [1.40701, 4.061686, 7.0], [2.814019, 8.123371, 9.6527], [0.0, 0.0, 8.443719], [8.442055, 1.624675, 7.0], [1e-06, 5.68636, 9.6527], [2.110515, 6.092528, 8.443719], [0.703505, 7.717203, 7.0], [7.035047, 3.249349, 9.6527], [-0.703504, 3.655517, 8.443719], [-2.110513, 5.280192, 7.0], [-3.517522, 6.904866, 9.6527], [-1.407008, 7.311034, 8.443719], [2.110514, 0.406169, 7.0], [5.938037, 0.982337, 15.64422], [7.345046, 2.607011, 14.31796], [5.234533, 3.01318, 12.9917], [3.124019, 3.419348, 15.64422], [4.531028, 5.044023, 14.31796], [2.420515, 5.450191, 12.9917], [-2.504017, 8.29337, 15.64422], [3.827523, 1.388506, 14.31796], [1.71701, 1.794674, 12.9917], [0.310001, 5.856359, 15.64422], [1.71701, 7.481034, 14.31796], [-0.393503, 7.887202, 12.9917], [-0.393504, 2.200842, 15.64422], [1.013505, 3.825517, 14.31796], [-1.097008, 4.231685, 12.9917], [3.827524, 7.074865, 15.64422], [0.31, 0.17, 14.31796], [8.048552, 0.576168, 12.9917], [6.641542, 4.637854, 15.64422], [-1.800513, 6.262528, 14.31796], [5.938038, 6.668697, 12.9917]]}, "relaxed": {"symbols": ["S", "Pt", "Te", "S", "Pt", "Te", "S", "Pt", "Te", "S", "Pt", "Te", "S", "Pt", "Te", "S", "Pt", "Te", "S", "Pt", "Te", "Se", "Pt", "Se", "Se", "Pt", "Se", "Se", "Pt", "Se", "Se", "Pt", "Se", "Se", "Pt", "Se", "Se", "Pt", "Se", "Se", "Pt", "Se"], "cell": [[9.849065, 0.0, 0.0], [-4.924531, 8.529539, 0.0], [0.0, 0.0, 22.534017]], "positions": [[4.216852, 0.819802, 9.70029], [6.330572, 1.21979, 8.477209], [4.923547, 2.841811, 7.007596], [3.521779, 4.46535, 9.699486], [5.628304, 4.871246, 8.474959], [4.220651, 6.496898, 7.005246], [0.692944, 2.036344, 9.691924], [2.814994, 2.436892, 8.475384], [1.405203, 4.059954, 7.0], [2.807719, 8.110636, 9.691971], [-0.001938, 0.000638, 8.472723], [8.440505, 1.627148, 7.005464], [0.002735, 5.687346, 9.70343], [2.110055, 6.091554, 8.473529], [0.707966, 7.71733, 7.003337], [7.039768, 3.247234, 9.702664], [-0.704484, 3.656039, 8.473831], [-2.11047, 5.282853, 7.003042], [-3.508753, 6.907972, 9.679081], [-1.404726, 7.312375, 8.473311], [2.110502, 0.405749, 7.006138], [5.940536, 0.982955, 15.534017], [7.34507, 2.609077, 14.221672], [5.233783, 3.011182, 12.907069], [3.121859, 3.415602, 15.53185], [4.528485, 5.042407, 14.222539], [2.416828, 5.455588, 12.910168], [-2.502577, 8.292475, 15.531567], [3.82947, 1.387304, 14.222131], [1.729854, 1.792987, 12.918202], [0.312757, 5.856828, 15.528055], [1.716667, 7.481329, 14.219721], [-0.393269, 7.883195, 12.910391], [-0.39565, 2.203051, 15.530794], [1.013759, 3.826466, 14.218284], [-1.098501, 4.228259, 12.907539], [3.82768, 7.074649, 15.530627], [0.310066, 0.171524, 14.223269], [8.049564, 0.587428, 12.918646], [6.639095, 4.6398, 15.532557], [-1.799131, 6.260563, 14.220919], [5.930602, 6.663161, 12.930992]]}}, "run_times": ["r²SCAN+rVV10 relaxation of a free sheet in VASP, on 8×8 k-points (3 atoms): 341 s on 16 vCPUs (Intel Xeon).", "r²SCAN and HSE06 bands of a free sheet in VASP, on 12×12 k-points, 2 runs (3 atoms): 101 to 122 s each on 16 vCPUs (AMD EPYC).", "r²SCAN bands of a free sheet with spin–orbit coupling in VASP, on 24×24 k-points, 2 runs (3 atoms): 111 to 206 s each on 16 vCPUs (AMD EPYC, Intel Xeon).", "r²SCAN+rVV10 relaxation of a free sheet in VASP, on 9×9 k-points (3 atoms): 258 s on 16 vCPUs (Intel Xeon).", "r²SCAN+rVV10 search for the stack's spacing in VASP, on 3×3 k-points (42 atoms): 1,412 s on 16 vCPUs (AMD EPYC).", "r²SCAN+rVV10 relaxation of the stack in VASP, on 3×3 k-points (42 atoms): 1,621 s on 16 vCPUs (AMD EPYC).", "r²SCAN+rVV10 energy and dipole of the stack in VASP, on 3×3 k-points (42 atoms): 894 s on 16 vCPUs (AMD EPYC).", "r²SCAN+rVV10 energy and dipole of the stack's lower sheet in VASP, on 3×3 k-points (21 atoms): 498 s on 16 vCPUs (AMD EPYC).", "r²SCAN+rVV10 energy and dipole of the stack's upper sheet in VASP, on 3×3 k-points (21 atoms): 354 s on 16 vCPUs (AMD EPYC)."]}